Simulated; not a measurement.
{"formula": "VOF2", "space_group": "P1", "property": "orbital make-up of the electronic states", "method": {"name": "r²SCAN+U (U = 1 eV on V), with Löwdin's projections of the states", "program": "our DFT code", "known_error": "In our tests on eleven compounds of Cr to Ni, VASP's U, which acts on other orbitals than our DFT code's, gave the d states 1 to 9 points more of the valence edge, in one made the lowest empty state another band's, and moved the d states' centre up by up to 0.4 eV and the anion's p down by up to 0.6 in the five where those were compared, while another choice of orbitals often changes a share by 10 to 60% of itself."}, "notes": ["Our DFT code projects the states on free atoms' orbitals, made orthogonal by Löwdin's method, and our own script averages over energy, so counts and shares are approximate.", "A shell's centre is the mean energy of the middle 80% of its filled states, over all its element's atoms, and its marks are the means around their 10% and 90% points. Its count includes its share of the bonds, so a formally empty shell has one too.", "What a shell has below the lowest energy that is counted, as in the 2s bands of N, O and F, is left out, so its count can be short.", "Energies are from the valence-band top, and states are counted down to −12 eV. A shell may have gaps between its marks, so its centre is a mean and needn't be a level. Weight in a distant band can pull a mark far out, and the centre too.", "The U lowers the filled states of the shell that it acts on and raises the empty ones, so these figures depend on its size.", "The shares of the highest filled and the lowest empty state are means over any states that are degenerate with them. Those within 0.3 eV can differ, since a flatter band nearby can outweigh that state.", "The rest of the states lies in shells that aren't named, such as most elements' outer s, or in no orbital, as between the atoms. Most metals' empty p shells aren't projected on, so their neighbours' counts and shares take in part of that weight.", "The remaining notes are on the crystal's structure and ground state.", "In our tests on five chlorides and bromides, the gap in r²SCAN with a U was up to 1.5 eV too narrow. We have tested no fluoride, whose gap may be several eV too narrow.", "r²SCAN+U can choose the wrong magnetic order, or give one to a crystal that really has none.", "A U can give moments to a compound with one d electron that really has none, as it does the metal SrVO₃, and VO₂, whose ions really pair."], "caution": "The crystal's structure or ground state is in some doubt; see the notes after the results.", "structure": {"cell": {"a": 5.104, "b": 5.108, "c": 13.165, "alpha": 89.69, "beta": 90.08, "gamma": 60.35}, "sites": [["V", "1a", 0, 0, 0], ["V", "1a", 0.0109, 0.9877, 0.4968], ["V", "1a", 0.3495, 0.3177, 0.8323], ["V", "1a", 0.3905, 0.3148, 0.3308], ["V", "1a", 0.6599, 0.6745, 0.6651], ["V", "1a", 0.6929, 0.6449, 0.1662], ["O", "1a", 0.2735, 0.1088, 0.9049], ["O", "1a", 0.4526, 0.5998, 0.7386], ["O", "1a", 0.6053, 0.4337, 0.2363], ["O", "1a", 0.6828, 0.0971, 0.4019], ["O", "1a", 0.7948, 0.9225, 0.0744], ["O", "1a", 0.9398, 0.78, 0.5713], ["F", "1a", 0.0252, 0.6051, 0.2444], ["F", "1a", 0.0438, 0.4088, 0.7301], ["F", "1a", 0.0839, 0.6987, 0.8978], ["F", "1a", 0.0962, 0.2673, 0.4041], ["F", "1a", 0.2866, 0.6814, 0.4054], ["F", "1a", 0.3538, 0.9582, 0.5727], ["F", "1a", 0.3864, 0.7363, 0.0626], ["F", "1a", 0.4192, 0.0178, 0.234], ["F", "1a", 0.6338, 0.0113, 0.742], ["F", "1a", 0.6872, 0.2877, 0.9105], ["F", "1a", 0.7537, 0.3688, 0.5643], ["F", "1a", 0.9773, 0.3338, 0.0768]], "relaxed_in": "r²SCAN+U (U = 1 eV on V)", "starting_structure": "a calculated one from the Materials Project"}, "values": {"filled_shells": {"V 3d": {"electrons_per_atom": 2.9, "centre_eV": -3.48, "lower_mark_eV": -6.2, "upper_mark_eV": -0.2}, "O 2p": {"electrons_per_atom": 4.6, "centre_eV": -3.5, "lower_mark_eV": -5.6, "upper_mark_eV": -2.4}, "F 2p": {"electrons_per_atom": 5.6, "centre_eV": -4.7, "lower_mark_eV": -6.4, "upper_mark_eV": -3.0}}, "shares_within_0.3_eV_of_the_valence_band_top_percent": {"V 3d": 80, "F 2p": 17, "O 2p": 1, "the rest": 1}, "shares_within_0.3_eV_of_the_conduction_band_bottom_percent": {"V 3d": 77, "O 2p": 17, "F 2p": 4, "the rest": 2}, "shares_of_the_highest_filled_state_percent": {"V 3d": 79, "F 2p": 16, "O 2p": 4, "the rest": 1}, "shares_of_the_lowest_empty_state_percent": {"V 3d": 78, "O 2p": 18, "F 2p": 3, "the rest": 2}, "other_spins_edge_below_the_valence_band_top_eV": 0.13, "other_spins_edge_above_the_conduction_band_bottom_eV": 0.39, "top_and_bottom_have_opposite_spins": false}, "ground_state": {"method": "r²SCAN+U", "program": "our DFT code", "energy_above_hull_meV_per_atom": 20, "magnetic_order": "ferrimagnetic"}, "notes_on_the_results": {"notes": ["The remaining notes are on the crystal's structure and ground state.", "The crystal lies 20 meV per atom above another structure of this formula, one from our own calculations in space group Cc.", "The electrons with a U may settle in several states, and this is the lowest that a search found in this cell."]}, "run_times": {"this_property": ["Our DFT code, r²SCAN+U single point with density of states (24 atoms, 108 k-points, 845-point k-mesh for the density of states, spin-polarised): 13 min on 16 vCPUs (Intel Xeon)."]}}